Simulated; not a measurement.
{"formula": "Mn3AgN", "space_group": "Pm-3m", "property": "optical response and colour of a metal", "method": {"name": "r²SCAN", "program": "dft", "known_error": "In our tests on 21 metals, its reflectance near 633 nm missed the measured one by 4 percentage points in the median, but by 19 to 28 in copper, TiN and AuAl₂, and in an earlier test by 38 in VN."}, "notes": ["The spectrum is that of independent particles, without local fields or spin–orbit coupling. The free electrons' damping isn't calculated, but taken as 0.1 eV. The transitions between bands are smeared by 0.1 eV, and their lifetimes, which would smooth peaks and dips, are left out.", "A reflectance is a flat surface's at normal incidence, and the colour is that of its mirror reflection in daylight. They and ε are means over polarisations. The film is free-standing and has that mean ε, and the sunlight is AM1.5G. The sphere is far smaller than the wavelength, and a value for a range is a mean over photon energy. The dip is the lowest clear local minimum from 390 to 750 nm, and its place is only rough.", "r²SCAN puts the filled d bands of Ag too high, so any transitions from them begin too low, in a true metal by some tenths of an eV. These are the figures of the magnetic order that is given, and can change much with that order. The plasma energy and colour can be far off if the moments are false.", "The lowest plasmon is taken as the first energy at which ε₁ rises through zero with an ε₂ under 2, or under 5 if that zero is sharp. The strongest peak of energy loss can lie far higher. Over 8 eV ε₁ often grazes zero, so the plasmon can be many eV wide, and another zero could have counted. Its energy hasn't been tested against measurement.", "The remaining notes are on the crystal's structure and ground state.", "r²SCAN can give a metal moments that are too large, or that the real one lacks, and can choose the wrong order.", "r²SCAN's large moments on Mn made several metals' volumes over 5% too large in our tests."], "structure": {"cell": {"a": 4.024}, "sites": [["Mn", "3c", 0, 0.5, 0.5], ["Ag", "1a", 0, 0, 0], ["N", "1b", 0.5, 0.5, 0.5]], "relaxed_in": "r²SCAN", "starting_structure": "a measured one from the Crystallography Open Database"}, "values": {"unscreened_plasma_energy_of_free_electrons_eV": 2.72, "lowest_plasmon_eV": 12.15, "interband_onset_eV": null, "reflectance_percent": {"450 nm": 48, "550 nm": 45, "633 nm": 47, "650 nm": 47}, "permittivity_at_633_nm": {"ε1": 7.3, "ε2": 18}, "dip_in_reflectance": {"wavelength_nm": 480, "reflectance_percent": 42}, "interband_ε2": {"0.5 eV": 19, "0.75 eV": 16, "1 eV": 14, "1.25 eV": 14, "1.5 eV": 14, "2 eV": 18, "3 eV": 12, "5 eV": 7.5}, "colour_CIELAB": {"L*": 73, "a*": 4, "b*": -1, "C*": 4}, "sunlight_absorbed_by_an_opaque_piece_percent": 55, "daylight_through_a_10_nm_film_percent": 28, "absorption_of_a_small_sphere_in_water_um2_per_um3": {"400 to 700 nm": 15, "700 to 1350 nm": 5.2}, "mean_interband_ε2_from_800_to_2500_nm": 15}, "ground_state": {"method": "r²SCAN", "program": "dft", "energy_above_hull_meV_per_atom": 0, "magnetic_order": "ferromagnetic"}, "notes_on_the_results": {"notes": ["The mean ε₁ first rises through zero at 0.64 eV, but with an ε₂ of 19 that is too damped to count as a plasmon. The lowest zero that is sharp, or has little loss, is the plasmon at 12.15 eV.", "Up to 8 eV, the mean ε₂ of the transitions between bands has local peaks of 18 at 1.9 eV, 9.3 at 5.5 eV and 4.9 at 7.5 eV. It is already over 1 at 0.3 eV, the lowest energy that is looked at, so no onset is given. A clear window, in which it stays under 1 just above the plasmon, is looked for only where the plasmon lies under 5 eV.", "Between 0.5 and 5 eV, a small sphere of it in water absorbs with its most prominent peak at 3.84 eV, where its cross-section for each volume is 42 μm² per μm³ and ε is 0.74 + 7.3i. The sphere's plasmon needs ε₁ near −3.5 and a small ε₂."]}, "run_times": {"this_property": ["r²SCAN single point with independent-particle optics (5 atoms, 12×12×12 k-mesh, 37 empty bands, spin-polarised): 6.7 min on 4 vCPUs (AMD EPYC)."]}}